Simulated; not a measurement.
{"formula": "V2MoCo", "space_group": "P4/mmm", "property": "magnetic moments under pressure", "method": {"name": "r²SCAN, from cells of slightly less and more volume with the shape and atoms relaxed, at 0 K", "program": "dft", "known_error": "In our tests of r²SCAN on three strongly magnetic metals, the net moment's fall with pressure was within 12% of the measured one in two of them, but three times too small in YFe₂, and in 29 crystals whose d ln m/d ln V was 1 or more, another meta-GGA found no magnetic order in half, and typically differed by a factor of two in the rest."}, "notes": ["The remaining notes are on the crystal's structure and ground state.", "r²SCAN puts the magnetic metals Cr, Fe and Co too low in energy beside many of their compounds, so one that has been made can seem unstable, most of all where that element is among its competing phases.", "r²SCAN can give a metal moments that are too large, or that the real one lacks, and can choose the wrong order."], "values": {"log_moment_slope_with_log_volume": 1.38, "hydrostatic_bulk_modulus_GPa": 217}, "structure": {"cell": {"a": 4.18, "c": 3.012}, "sites": [["V", "2e", 0, 0.5, 0.5], ["Mo", "1a", 0, 0, 0], ["Co", "1c", 0.5, 0.5, 0]], "relaxed_in": "r²SCAN", "starting_structure": "a calculated one from the Alexandria database"}, "ground_state": {"method": "r²SCAN", "program": "dft", "energy_above_hull_meV_per_atom": 40, "magnetic_order": "ferromagnetic"}, "notes_on_the_results": {"notes": ["With 2% less and more volume (steps of 0.02 in ln V), and the shape and atoms relaxed, in the same magnetic order, the pressure changes by +4.53 and −4.16 GPa, which is a bulk modulus of 217 GPa. Each 1% of volume changes a by 0.34% and c by 0.32%.", "The integral of the spin density's size, which is 0.50 μB per atom, changes by −2.68% when squeezed and by +2.82% when stretched, so d ln m/d ln V is 1.38. The net moment changes by −0.006 and +0.003 μB per formula unit."]}, "run_times": {"this_property": ["r²SCAN relaxation in a fixed cell, 5 runs (4 atoms, 3,872 k-points, spin-polarised, 1 step): 12 to 17 s each on 16 vCPUs (Intel Xeon), summing to 76 s."]}}